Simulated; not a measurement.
{"step": "a step that breaks Si117–H209 and forms Si105–Si117 and O183–H209, which the search gave in place of Si–H–Si → Si–Si + H on a nearby anion, in a cell of charge +1", "site": "a vacancy of O", "place": "2.0 Å into the amorphous SiO₂ from interface 1, strained Si₀.₅Ge₀.₅(001) under SiO₂", "stack": "SiO₂ on strained Si₀.₅Ge₀.₅(001)", "model": "The clean cell has 208 atoms and is 10.9 × 10.9 Å in the plane. It repeats 18 Å of Si₀.₅Ge₀.₅ and 12 Å of amorphous SiO₂, with no vacuum. In the plane the Si₀.₅Ge₀.₅ has r²SCAN's lattice constant of Si (a = 5.444 Å). The alloy is ordered, but its atoms that bond to the film's anions are all Si, and so are those that bear H. Its band edges are those of a 16-atom cell, which in r²SCAN lay within 0.06 eV (about 10% of the gap) of the mean of six random 64-atom ones. The film is one small, fully bonded network of about 2.2 g/cm³, which stands in for the glass. The channel's atoms with one, two and three bonds to O number 2, 5 and 2 at interface 1, and 2, 5 and 0 at interface 2. The cell has the bonds of a model of SiO₂ on Si(001). That is one of 48 networks that were annealed by switching bonds under a model of springs, with six H atoms on chosen sorts of site. The learned potential PET-MAD relaxed the lowest, and r²SCAN chose among eight for a low energy, a clean gap, a small field in the channel and a usual density. The cell was aged until 47 anneals and pushes with PET-MAD proposed nothing that r²SCAN put 0.01 eV lower. r²SCAN then relaxed its atoms and its period. A real interface has many local structures, and this is only one. The disorder of so small a cell leaves a built-in field of about 0.5 V/nm in the film, in HSE06, which shifts its levels with depth.", "method": "Plane-wave PAW DFT in our DFT code, with waves that fade out about a cutoff of 510 eV and end at 561, the one k-point (¼, ¼, ¼) and 0.01 eV of Gaussian smearing. A model of springs sketched routes for this step, with its possible partners and the sides from which they meet. PET-MAD and another learned potential followed those, and proposed 8 routes. The meta-GGA r²SCAN took a single point at each one's top, and relaxed the ends of each, with all atoms free in a fixed lattice. It ran a climbing-image nudged elastic band of five inner images on 2 of them, and the one with about the lowest top is given, with a preference for the named bonds and for low ends. The screened hybrid HSE06 then relaxed that route's ends and band again. The values in the double range-separated hybrid HISS are single points on HSE06's structures. A charge's periodic images are removed by this study's own solution of Komsa and Pasquarello's model for layered dielectrics. A band edge is the bulk's in the same functional, lined up by the potential in its layer. Every functional's start, top and end were solved with a search for lower electronic states. This is one step at one site of one model, and another mechanism can be lower. The energies have no vibrations, tunnelling or temperature.", "known_errors": "Against 10 measured activation energies of H₂'s reaction with dangling bonds and of the H's loss, with zero-point terms, HSE06 was 0.35 eV off on average (16% of their size). That missed our marks, but beat predicting no change between like cases. The others' mean misses were: HISS 0.36 eV (17%), r²SCAN 0.39 eV (18%). At the Si and Ge of a channel, its barriers counted from H₂ in the gas were on average 0.33 eV too low (21%), and its energies to free an H atom 0.48 eV too high (18%). Some of the measured barriers count from H₂ dissolved in the oxide, which could move that first error by 0.1 eV (6%) either way. Those are all in Si, SiGe, SiC or SiO₂, and no other material's, passivant's or step's energy was checked. In 162 cases drawn at random, a wider search from another seed found a top over 0.1 eV lower in r²SCAN for 11, by up to 1.05 eV (65% of its barrier). In 124 cases, VASP's r²SCAN barrier on the same structures differed by 0.01 eV on average (0.9%).", "notes": ["The path was begun for the named step, so a more direct one between these ends can be much lower.", "In HSE06 and r²SCAN the step between the relaxed ends differs from its name, as Si105–H209 is parted at both ends.", "In HSE06 and r²SCAN H209 starts on Si117 alone, and not midway in a bond.", "In r²SCAN another route's end, with the products placed otherwise, lies 0.35 eV under this one's, so the barrier from there is that much higher."], "conventions": "The reaction energy is the end's less the start's. Each is this route's own local minimum, with the reactants or the products side by side, and their lowest form can lie well under it. Atoms keep their numbers in the clean stack, but for added ones and the site's own H, which follow those, and z runs across the layers. Each near atom is given in one periodic image, so a bond may cross the cell's edge. An IAO charge is an atom's charge in our DFT code's intrinsic atomic orbitals. This thin cell's gap is wider than the bulk's, so it can hold a carrier on atoms that it would leave in a thick layer.", "bonds_in_HSE06": {"broken": ["Si117–H209"], "formed": ["Si105–Si117", "O183–H209"]}, "barrier_eV": {"HSE06": 2.7, "HISS": 3.01, "r²SCAN": 2.7}, "reverse_barrier_eV": {"HSE06": 1.73, "HISS": 1.88, "r²SCAN": 1.62}, "reaction_energy_eV": {"HSE06": 0.96, "HISS": 1.13, "r²SCAN": 1.08}, "agreement_of_the_functionals": {"spread_of_the_barrier": "0.31 eV, or 11% of HSE06's barrier", "all_give_the_reaction_energy_one_sign": true}, "paths": {"HSE06": {"distance_along_it_angstrom": [0.0, 0.92, 1.92, 2.56, 3.05, 3.62, 4.31], "uncorrected_energy_eV": [0.0, 0.33, 2.65, 1.36, 1.0, 0.92, 0.9], "lengths_angstrom": {"Si105–Si117": [3.29, 3.04, 2.67, 2.49, 2.45, 2.45, 2.46], "Si105–H209": [1.96, 1.75, 2.32, 2.91, 3.35, 3.54, 3.72], "Si117–H209": [1.56, 1.63, 1.71, 2.11, 2.33, 2.38, 2.4], "O183–H209": [2.51, 2.24, 1.31, 0.98, 0.98, 0.98, 0.98]}}, "r²SCAN": {"distance_along_it_angstrom": [0.0, 0.57, 1.32, 2.03, 2.84, 3.46, 4.31], "uncorrected_energy_eV": [0.0, 0.06, 0.9, 2.65, 1.25, 1.05, 1.02], "lengths_angstrom": {"Si105–Si117": [3.28, 3.18, 2.91, 2.66, 2.46, 2.45, 2.46], "Si105–H209": [1.95, 1.82, 1.86, 2.36, 3.14, 3.5, 3.74], "Si117–H209": [1.56, 1.58, 1.65, 1.72, 2.24, 2.37, 2.41], "O183–H209": [2.52, 2.44, 2.02, 1.32, 0.98, 0.98, 0.99]}}}, "hydrogen's_vibrations_in_r²SCAN": {"moving_atoms_with_all_others_held": ["H209"], "harmonic_modes_per_cm": {"start": [783, 990, 1707], "top": ["1460i", 656, 1589], "end": [488, 1191, 3326]}, "zero_point_energy_to_add_eV": {"barrier": {"H": -0.077, "D": -0.054}, "reverse_barrier": {"H": -0.171, "D": -0.121}, "reaction_energy": {"H": 0.095, "D": 0.067}}}, "rates": {"about": "Estimates as (kT/h) exp(−barrier/kT), with any zero-point term above, and with no entropy or tunnelling. They are for atoms that already lie as at that end, so the supply of a reactant isn't in them. A barrier under 0.15 eV has none, nor has a path with no top between its ends, or an end that is held or that lies over a dip. The isotope ratio is from the harmonic partition functions of the modes above. An error of 0.1 eV is a factor of 18 at 125 °C, and of 6 at 400 °C.", "forward at 125 °C": {"log10_per_second": {"HSE06": -20.3, "HISS": -24.2, "r²SCAN": -20.3}, "spread_in_decades": 3.9, "rate_over_that_with_D_for_every_moving_H": 2.0}, "forward at 400 °C": {"log10_per_second": {"HSE06": -6.5, "HISS": -8.8, "r²SCAN": -6.5}, "spread_in_decades": 2.3, "rate_over_that_with_D_for_every_moving_H": 1.6}, "reverse at 125 °C": {"log10_per_second": {"HSE06": -6.8, "HISS": -8.7, "r²SCAN": -5.4}, "spread_in_decades": 3.3, "rate_over_that_with_D_for_every_moving_H": 4.6}, "reverse at 400 °C": {"log10_per_second": {"HSE06": 1.5, "HISS": 0.4, "r²SCAN": 2.3}, "spread_in_decades": 1.9, "rate_over_that_with_D_for_every_moving_H": 2.6}}, "electrons_in_HSE06": {"gap of Si₀.₅Ge₀.₅, eV": 0.74, "start": {"iao_charges": {"H209": -0.22, "Si117": 1.69, "Si105": 0.79, "O183": -0.9}, "localised orbitals over the valence edge of Si₀.₅Ge₀.₅": [{"eV": 0.62, "spin": "both", "filling": 0.0, "largest_shares": {"Si105": 0.27, "H209": 0.13, "Si100": 0.05, "Si96": 0.05}}]}, "top": {"iao_charges": {"H209": 0.27, "Si117": 1.52, "Si105": 0.5, "O183": -0.83}, "localised orbitals over the valence edge of Si₀.₅Ge₀.₅": [{"eV": 0.78, "spin": "both", "filling": 0.0, "largest_shares": {"H209": 0.18, "Si117": 0.13, "Si105": 0.11, "O183": 0.05}}]}, "end": {"iao_charges": {"H209": 0.44, "Si117": 1.36, "Si105": 0.49, "O183": -0.74}}}, "ends_in_HSE06": {"start": [{"atom": "H209", "bonds_angstrom": {"Si117": 1.557}}, {"atom": "Si117", "bonds_angstrom": {"H209": 1.557, "O198": 1.591, "O183": 1.601, "O206": 1.608}, "bond_angles_degrees": [104.1, 105.1, 110.3, 110.4, 111.3, 115.3]}, {"atom": "Si105", "bonds_angstrom": {"O174": 1.62, "Si100": 2.272, "Ge103": 2.376}, "bond_angles_degrees": [109.2, 119.0, 120.2]}, {"atom": "O183", "bonds_angstrom": {"Si117": 1.601, "Si126": 1.635}, "bond_angles_degrees": [134.3]}], "end": [{"atom": "H209", "bonds_angstrom": {"O183": 0.981}}, {"atom": "Si117", "bonds_angstrom": {"O198": 1.605, "O206": 1.625, "O183": 1.81, "Si105": 2.456}, "bond_angles_degrees": [95.7, 97.9, 106.3, 108.4, 119.9, 127.1]}, {"atom": "Si105", "bonds_angstrom": {"O174": 1.678, "Si100": 2.326, "Ge103": 2.416, "Si117": 2.456}, "bond_angles_degrees": [86.9, 98.8, 107.7, 113.5, 115.5, 129.7]}, {"atom": "O183", "bonds_angstrom": {"H209": 0.981, "Si126": 1.76, "Si117": 1.81}, "bond_angles_degrees": [110.2, 115.4, 134.3]}]}, "near_atoms_in_HSE06_angstrom": {"start": {"H209": [1.17, 0.15, -0.25], "O183": [-0.56, -0.19, 1.53], "Si117": [0.96, 0.25, 1.29], "Si105": [1.81, 1.29, -1.71], "O206": [1.29, 1.78, 1.63], "Si126": [-1.28, -1.36, 2.43], "O198": [1.95, -0.74, 2.04], "O190": [-2.5, -0.21, -1.68], "O208": [-0.54, -1.76, -2.47], "O174": [2.32, 2.39, -0.64], "O166": [-2.02, -2.46, 1.52], "O204": [-3.46, 0.73, 0.54], "Si100": [0.27, 2.23, -3.09], "O168": [-0.12, -2.14, 3.22], "Si135": [2.03, 3.0, 0.84], "H106": [-0.56, 3.16, -2.29], "O147": [-2.25, -0.69, 3.51], "Si131": [-3.87, 0.25, -0.95], "Ge103": [3.34, -0.3, -2.6], "Si134": [-3.57, 2.03, 1.5], "Si137": [3.44, -1.33, 2.32], "O145": [-2.83, 1.76, 2.89], "O201": [4.17, -1.12, 0.88], "O192": [-2.92, 3.36, 0.85], "Si125": [4.43, -1.42, -0.7], "Si121": [-2.94, 0.66, 4.07], "Ge93": [2.01, 3.48, -4.23]}, "top, those over 0.1 Å from the start": {"H209": [0.0, 0.0, 0.0], "O183": [-0.4, -0.22, 1.23], "Si117": [1.19, 0.33, 1.19], "Si105": [1.57, 1.05, -1.35], "O206": [1.42, 1.81, 1.76], "Si126": [-1.22, -1.31, 2.28], "O198": [2.06, -0.75, 1.94], "O174": [2.22, 2.38, -0.6], "O166": [-1.98, -2.4, 1.4], "Si100": [0.29, 2.12, -2.98], "O168": [-0.08, -2.04, 3.14], "H106": [-0.62, 3.05, -2.25], "O147": [-2.13, -0.51, 3.3], "Ge103": [3.24, -0.31, -2.49], "Si137": [3.54, -1.35, 2.3], "O145": [-2.93, 1.89, 2.9], "O201": [4.31, -1.17, 0.9], "Ge93": [1.95, 3.42, -4.15]}, "end, those over 0.1 Å from the start": {"H209": [-1.28, 0.13, 0.7], "O183": [-0.58, -0.25, 1.27], "Si117": [1.11, 0.3, 0.9], "Si105": [1.68, 1.05, -1.36], "O198": [1.89, -0.79, 1.79], "O190": [-2.42, -0.24, -1.62], "O204": [-3.3, 0.74, 0.54], "Si100": [0.36, 2.1, -2.96], "O168": [-0.06, -2.04, 3.19], "H106": [-0.55, 3.04, -2.24], "O147": [-2.21, -0.6, 3.42], "Si137": [3.38, -1.31, 2.24]}}, "other_routes_in_r²SCAN": ["Its top lies 0.04 eV over the given one's, and in it Si105–H209 doesn't change as named."], "run_times": ["r²SCAN relaxation in our DFT code (208 atoms): 57 s on 16 vCPUs (AMD EPYC).", "r²SCAN single point with a search for lower states in our DFT code, 4 runs (208 atoms): 113 to 125 s each on 16 vCPUs (AMD EPYC).", "sketches of the reaction's routes from a model of springs: 6 s on 2 vCPUs (AMD EPYC).", "searches for saddles and their ends with a learned potential, and not DFT (208 atoms): 19 s on one shared H100.", "r²SCAN single point in our DFT code, 8 runs (208 atoms): 29 to 101 s each on 16 vCPUs (AMD EPYC, Intel Xeon).", "r²SCAN relaxation of a reaction's end in our DFT code, 14 runs (208 atoms): 63 to 240 s each on 16 vCPUs (AMD EPYC, AMD EPYC 9755, Intel Xeon, Intel Xeon 6975P-C, Intel Xeon Platinum 8488C).", "search of the reaction's routes with the learned potential PET-MAD (208 atoms): 1,059 s on 16 vCPUs (AMD EPYC).", "r²SCAN elastic band in our DFT code, 2 runs (208 atoms): 588 to 2,048 s each on 16 vCPUs (AMD EPYC, Intel Xeon).", "HSE06 relaxation in our DFT code (208 atoms): 292 s on 16 vCPUs (AMD EPYC).", "HSE06 single point with a search for lower states in our DFT code (208 atoms): 31 s on one H200.", "HSE06 relaxation of a reaction's end in our DFT code, 2 runs (208 atoms): 477 to 670 s each on 16 vCPUs (Intel Xeon, Intel Xeon 6975P-C).", "HSE06 elastic band in our DFT code (208 atoms): 2,280 s on 32 vCPUs (Intel Xeon).", "HSE06 single point with a search for lower states in our DFT code, 3 runs (208 atoms): 33 to 34 s each on one H100.", "HISS single point with a search for lower states in our DFT code, 4 runs (208 atoms): 47 to 64 s each on one H100.", "r²SCAN displacements of hydrogen in our DFT code, 3 runs (208 atoms): 124 to 147 s each on 16 vCPUs (AMD EPYC)."]}